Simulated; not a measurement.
{"material": "IrSn", "space_group": "P6_3/mmc (194)", "method": "Plane-wave PAW DFT in our DFT code, on a perfect, fully ordered crystal, which may really be disordered, or stable only at another pressure or temperature. The main method, r²SCAN, relaxed it at 0 K within its space group, and searched its primitive cell for a lower electronic or magnetic state. Its Fermi surface is in r²SCAN, PBEsol, LAK (the meta-GGA of Lebeda, Aschebrock and Kümmel), HSE06 and r²SCAN with spin–orbit coupling, all from that structure and any moments, with no further search. Spin–orbit coupling is left out unless it's named. The interpolated bands were cut into sheets at a row of energies, for a thermal mean at 295 K, and Chambers's formula was summed over the electrons' semiclassical orbits on them, without magnetic breakdown. Except in any section on phonons, the scattering isn't calculated. Every state is assumed to have either the same mean free path λ or the same relaxation time, whose size then cancels from the weak-field Hall coefficient.", "definitions": "The Hall tensor R is that of E = (R B) × J, and is negative for electrons. Its mean is a third of its trace. The Hall density is 1/|eR|, from that mean, and counts the carriers only for a single round pocket. ρλ is the resistivity times an equal path, and its mean is that of the mean conductivity. The Hall mobility is the size of the mean R over the mean resistivity, so in an anisotropic metal it mixes directions. It's left out where the anisotropy is extreme, or puts it above the mobility for every choice of axes. The ballistic conductance is per area of the named plane. x lies along a, y in the plane of a and b, and z at right angles to both.", "tests": "Our tests, as shares of a Hall tensor's largest component (or of 0.5e-10 m³/C, if that is more), for assumed scattering: in the main method, finer meshes and sheets moved about 4,000 metals' tensors at 0 K by a median 0.3%, about one in 100 by over 10%, and the worst by 56%. Our own sum over the triangles stands in for the orbits where the usual sheets failed, where ρλ differs over tenfold between directions, or where the tensors at 0 and 295 K lie very far apart. In PBEsol, VASP with BoltzTraP2 repeated 131 cells of up to 8 atoms within a median 2.5% for equal paths and 5% for equal times, though a tenth were over about 20% off, and the worst 73%. The finer settings moved the mean transverse magnetoresistance at 100 T nm by a median 0.3% of itself and up to 20%, where it's over 0.001%. HSE06's k-mesh is twice as coarse as the others', and neither it nor the phonons' meshes were tested.", "lab_check": "Our Hall coefficients missed their lab check, which was fixed beforehand for equal paths. In 15 nonmagnetic compounds at room temperature, two of them silicides and none an aluminide, the main method's differed from the measured ones by a median 59%, with one sign wrong, and 5 of 14 elements' signs were wrong too. For equal times the compounds' differed by 57%, with no sign wrong. With the phonons' own scattering they differed by 39%, with no sign wrong, in the 14 that gave a value. Most of the measurements are of films or were read off figures, and three doubtful ones were left out. Other studies of three of our worst misses, which we looked for only afterwards, differ from those used by up to tenfold and lie nearer to ours, so these figures may overstate our errors up to twofold.", "series": ["The Ir–Sn system: Hall coefficients", "Crystals in P6_3/mmc with 2 Sn and 2 X in the primitive cell: Hall coefficients"], "doubts": ["Some of these results are doubtful; see the notes after them."], "with_the_phonons'_scattering": {"method": "The linearised Boltzmann equation was solved at 295 K, at each functional's own 0 K lattice and without spin–orbit coupling, with harmonic phonons and their couplings from density-functional perturbation theory. It leaves out thermal expansion, anharmonicity, defects and all other scattering. The mean free path is ρλ over the resistivity, averaged over three axes.", "by_method": {"r²SCAN": {"Hall_coefficient_1e-10_m3_C": {"field along a": 0.188, "field along c": -0.443, "mean": -0.022}, "resistivity_uohm_cm": {"along a": 7.84, "along c": 17.2, "mean": 9.58}, "mean_free_path_nm": 11.3, "cell_lengths_A": [3.99, 3.99, 5.634]}, "PBEsol": {"Hall_coefficient_1e-10_m3_C": {"field along a": 0.15, "field along c": -0.549, "mean": -0.083}, "resistivity_uohm_cm": {"along a": 7.69, "along c": 16.8, "mean": 9.4}, "mean_free_path_nm": 11.3, "Hall_mobility_cm2_V_s": 0.88, "cell_lengths_A": [3.981, 3.981, 5.593]}, "RPBE": {"Hall_coefficient_1e-10_m3_C": {"field along a": 0.05, "field along c": -0.778, "mean": -0.226}, "resistivity_uohm_cm": {"along a": 8.6, "along c": 18.6, "mean": 10.5}, "mean_free_path_nm": 10.6, "Hall_mobility_cm2_V_s": 2.2, "cell_lengths_A": [4.06, 4.06, 5.685]}}, "the_resistivity's_lab_check": "This method missed its lab check. At room temperature the main method differed from the measured phonon-limited resistivities of 10 compounds by a factor of 1.6 on average (7 too low). Studies of one compound can differ by 70%. It differed from 16 less certain values, most of which include defects' resistance, by a factor of 1.9 on average (15 too low)."}, "Hall_coefficient_at_295_K_for_assumed_scattering_1e-10_m3_C": {"r²SCAN": {"equal_mean_free_paths": {"field along a": -0.81, "field along c": -0.849, "mean": -0.823}, "equal_relaxation_times": {"field along a": -0.626, "field along c": -0.63, "mean": -0.627}}, "PBEsol": {"equal_mean_free_paths": {"field along a": -0.855, "field along c": -1.03, "mean": -0.915}, "equal_relaxation_times": {"field along a": -0.644, "field along c": -0.815, "mean": -0.701}}, "LAK": {"equal_mean_free_paths": {"field along a": -0.785, "field along c": -0.77, "mean": -0.78}, "equal_relaxation_times": {"field along a": -0.631, "field along c": -0.587, "mean": -0.616}}, "HSE06": {"equal_mean_free_paths": {"field along a": -0.722, "field along c": -0.439, "mean": -0.628}, "equal_relaxation_times": {"field along a": -0.55, "field along c": -0.183, "mean": -0.428}}, "r²SCAN with spin–orbit coupling": {"equal_mean_free_paths": {"field along a": -0.865, "field along c": -0.706, "mean": -0.812}, "equal_relaxation_times": {"field along a": -0.556, "field along c": -0.596, "mean": -0.569}}}, "its_mean_for_equal_paths": {"sign": "All 5 methods with a value have it negative, though they share that assumption.", "range_across_methods_1e-10_m3_C": 0.287, "as_percent_of_their_mean_size": 36.0}, "from_that_mean": {"r²SCAN": {"sign": "as of electrons", "Hall_density_1e22_per_cm3": 7.58, "Hall_density_per_atom": 1.47, "Hall_mobility_for_each_nm_of_path_cm2_V_s": 0.739}, "PBEsol": {"sign": "as of electrons", "Hall_density_1e22_per_cm3": 6.82, "Hall_density_per_atom": 1.32, "Hall_mobility_for_each_nm_of_path_cm2_V_s": 0.827}, "LAK": {"sign": "as of electrons", "Hall_density_1e22_per_cm3": 8.0, "Hall_density_per_atom": 1.55, "Hall_mobility_for_each_nm_of_path_cm2_V_s": 0.7}, "HSE06": {"sign": "as of electrons", "Hall_density_1e22_per_cm3": 9.94, "Hall_density_per_atom": 1.93, "Hall_mobility_for_each_nm_of_path_cm2_V_s": 0.552}, "r²SCAN with spin–orbit coupling": {"sign": "as of electrons", "Hall_density_1e22_per_cm3": 7.69, "Hall_density_per_atom": 1.49, "Hall_mobility_for_each_nm_of_path_cm2_V_s": 0.712}}, "by_band_in_r²SCAN_for_equal_paths": {"about": "The bands near the Fermi level, upwards in energy, but for those with next to no part. Two that a screw axis sticks together on a face of the zone count as one.", "bands": [{"percent_of_the_conductivity": 88.7, "part_of_the_mean_Hall_coefficient_1e-10_m3_C": 0.334}, {"percent_of_the_conductivity": 11.3, "part_of_the_mean_Hall_coefficient_1e-10_m3_C": -1.16}]}, "magnetoresistance": {"about": "The rise of the resistivity in a field, in % and to no finer than 0.001, for equal paths. It depends only on the field times the path. A mean is over fields and currents along x, y and z. These values have no lab check.", "transverse_mean": {"r²SCAN": {"100 T nm": 1.1, "1000 T nm": 26.0}, "PBEsol": {"100 T nm": 1.2, "1000 T nm": 26.0}, "LAK": {"100 T nm": 1.0, "1000 T nm": 26.0}, "HSE06": {"100 T nm": 0.95, "1000 T nm": 25.0}, "r²SCAN with spin–orbit coupling": {"100 T nm": 1.0, "1000 T nm": 31.0}}, "longitudinal_mean": {"r²SCAN": {"100 T nm": 0.48, "1000 T nm": 10.0}, "PBEsol": {"100 T nm": 0.58, "1000 T nm": 10.0}, "LAK": {"100 T nm": 0.43, "1000 T nm": 9.7}, "HSE06": {"100 T nm": 0.48, "1000 T nm": 11.0}, "r²SCAN with spin–orbit coupling": {"100 T nm": 0.32, "1000 T nm": 8.0}}, "in_r²SCAN_at_100_T_nm": {"field along x": {"current along x": 0.43, "current along y": 0.78, "current along z": 1.8}, "field along y": {"current along x": 0.78, "current along y": 0.43, "current along z": 1.8}, "field along z": {"current along x": 0.64, "current along y": 0.64, "current along z": 0.58}}}, "Fermi_surface": {"r²SCAN": {"rho_lambda_1e-16_ohm_m2": {"along a": 9.97, "along c": 14.6, "mean": 11.1}, "mean_speed_1e5_m_s": 9.47, "ballistic_conductance_1e15_S_m2": {"(0001)": 0.608, "(10-10)": 0.73, "(11-20)": 0.717, "(10-11)": 0.686}}, "PBEsol": {"rho_lambda_1e-16_ohm_m2": {"along a": 9.91, "along c": 14.4, "mean": 11.1}, "mean_speed_1e5_m_s": 8.91, "ballistic_conductance_1e15_S_m2": {"(0001)": 0.615, "(10-10)": 0.734, "(11-20)": 0.721, "(10-11)": 0.691}}, "LAK": {"rho_lambda_1e-16_ohm_m2": {"along a": 10.0, "along c": 14.4, "mean": 11.1}, "mean_speed_1e5_m_s": 9.65, "ballistic_conductance_1e15_S_m2": {"(0001)": 0.611, "(10-10)": 0.727, "(11-20)": 0.714, "(10-11)": 0.685}}, "HSE06": {"rho_lambda_1e-16_ohm_m2": {"along a": 9.97, "along c": 15.8, "mean": 11.4}, "mean_speed_1e5_m_s": 10.9, "ballistic_conductance_1e15_S_m2": {"(0001)": 0.579, "(10-10)": 0.724, "(11-20)": 0.712, "(10-11)": 0.674}}, "r²SCAN with spin–orbit coupling": {"rho_lambda_1e-16_ohm_m2": {"along a": 10.0, "along c": 15.6, "mean": 11.4}, "mean_speed_1e5_m_s": 8.47, "ballistic_conductance_1e15_S_m2": {"(0001)": 0.579, "(10-10)": 0.72, "(11-20)": 0.705, "(10-11)": 0.672}}}, "at_0_K": {"Hall_coefficient_1e-10_m3_C": {"r²SCAN": {"equal_mean_free_paths": {"field along a": -0.81, "field along c": -0.845, "mean": -0.822}, "equal_relaxation_times": {"field along a": -0.627, "field along c": -0.627, "mean": -0.627}}}, "largest_change_of_a_component_with_finer_meshes_and_sheets_in_r²SCAN": {"equal_mean_free_paths": {"1e-10_m3_C": 0.001, "percent_of_the_largest_component": 0.1}, "equal_relaxation_times": {"1e-10_m3_C": 0.002, "percent_of_the_largest_component": 0.3}}}, "copper_calculated_likewise": {"Hall_coefficient_at_295_K_1e-10_m3_C": {"with_the_phonons'_scattering": {"r²SCAN": -0.399, "PBEsol": -0.389, "RPBE": -0.477}, "equal_mean_free_paths": {"r²SCAN": -0.357, "PBEsol": -0.358, "LAK": -0.35, "HSE06": -0.375}, "equal_relaxation_times": {"r²SCAN": -0.452, "PBEsol": -0.453, "LAK": -0.444, "HSE06": -0.472}}, "transverse_magnetoresistance_at_100_T_nm_percent": {"r²SCAN": 0.027, "PBEsol": 0.027, "LAK": 0.027, "HSE06": 0.028}}, "structure_in_r²SCAN": {"conventional_cell": {"lengths_A": [3.9899, 3.9899, 5.6338], "angles_deg": [90.0, 90.0, 120.0]}, "primitive_vectors_A": [[3.9899, 0.0, 0.0], [-1.9949, 3.4553, 0.0], [0.0, 0.0, 5.6338]], "fractional_sites": [["Ir", 0.0, 0.0, 0.0], ["Ir", 0.0, 0.0, 0.5], ["Sn", 0.3333, 0.6667, 0.25], ["Sn", 0.6667, 0.3333, 0.75]]}, "notes_on_the_results": {"doubts": ["In HSE06 the program warned of a possible lower state, with a gap or unpaired spins, though true metals can get that warning too. None was searched for.", "For a field along at least one axis, the Hall coefficient's sign depends on the scattering."]}, "run_times": ["r²SCAN relaxation of the crystal, with a search for lower electronic states, in our DFT code (4 atoms): 77 s on 32 vCPUs (Intel Xeon).", "r²SCAN Fermi sheets at 295 K, with their orbits in a magnetic field, in our DFT code (4 atoms): 152 s on 16 vCPUs (Intel Xeon).", "r²SCAN Fermi sheets at 0 K, with their orbits in a magnetic field, in our DFT code, 2 runs (4 atoms): 26 to 102 s each on 16 vCPUs (AMD EPYC 9755, Intel Xeon).", "PBEsol Fermi sheets at 295 K, with their orbits in a magnetic field, in our DFT code (4 atoms): 354 s on 16 vCPUs (AMD EPYC 9755).", "LAK Fermi sheets at 295 K, with their orbits in a magnetic field, in our DFT code (4 atoms): 114 s on 16 vCPUs (Intel Xeon).", "HSE06 Fermi sheets at 295 K, with their orbits in a magnetic field, in our DFT code (4 atoms): 330 s on 16 vCPUs (Intel Xeon).", "r²SCAN with spin–orbit coupling Fermi sheets at 295 K, with their orbits in a magnetic field, in our DFT code (4 atoms): 64 s on 16 vCPUs (AMD EPYC 9R45).", "r²SCAN phonons and their Hall coefficient, in our DFT code (4 atoms): 1,035 s on 32 vCPUs (Intel Xeon).", "PBEsol relaxation of the crystal, with a search for lower electronic states, in our DFT code (4 atoms): 33 s on 32 vCPUs (Intel Xeon).", "PBEsol phonons and their Hall coefficient, in our DFT code (4 atoms): 743 s on 32 vCPUs (AMD EPYC 9755).", "RPBE relaxation of the crystal, with a search for lower electronic states, in our DFT code (4 atoms): 22 s on 32 vCPUs (AMD EPYC).", "RPBE phonons and their Hall coefficient, in our DFT code (4 atoms): 763 s on 32 vCPUs (AMD EPYC 9755)."]}